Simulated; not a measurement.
{"formula": "Y2Ti2Si2C", "space_group": "I4/mmm", "property": "orbital make-up of the electronic states", "method": {"name": "r²SCAN, with Löwdin's projections of the states", "program": "our DFT code", "known_error": "In our tests on 61 crystals, our DFT code and VASP agreed within 0.05 eV on a centre and 1 point on a share nine times in ten, but another choice of orbitals often changes a share by 10 to 60% of itself, and typically moves a centre by 0.1 eV, or by 0.3 for an early metal's d and 0.7 for a metal's p."}, "notes": ["Our DFT code projects the states on free atoms' orbitals, made orthogonal by Löwdin's method, and our own script averages over energy, so counts and shares are approximate.", "A shell's centre is the mean energy of the middle 80% of its filled states, over all its element's atoms, and its marks are the means around their 10% and 90% points. Its count includes its share of the bonds, so a formally empty shell has one too.", "Energies are from the Fermi level, and states are counted down to −17 eV. A shell may have gaps between its marks, so its centre is a mean and needn't be a level. Weight in a distant band can pull a mark far out, and the centre too.", "Densities of states are of both spins, and are converged to about 5%, except beside narrow peaks and in dips. Those at the Fermi level are averaged over about 0.1 eV, so beside a steep edge they take in its tail.", "The rest of the states lies in shells that aren't named, such as most elements' outer s, or in no orbital, as between the atoms. Most metals' empty p shells aren't projected on, so their neighbours' counts and shares take in part of that weight.", "The d shell of Y is wide enough to take in part of the neighbours' states, so its weight in the filled states and at the Fermi level can be too high.", "The remaining notes are on the crystal's structure and ground state.", "r²SCAN can give a metal moments that are too large, or that the real one lacks, and can choose the wrong order."], "structure": {"cell": {"a": 4.147, "c": 14.948}, "sites": [["Y", "4e", 0, 0, 0.1676], ["Ti", "4c", 0, 0.5, 0], ["Si", "4e", 0, 0, 0.3761], ["C", "2a", 0, 0, 0]], "relaxed_in": "r²SCAN", "starting_structure": "a calculated one from the Alexandria database"}, "values": {"filled_shells": {"Y 4d": {"electrons_per_atom": 2.1, "centre_eV": -2.53, "lower_mark_eV": null, "upper_mark_eV": -0.5}, "Ti 3d": {"electrons_per_atom": 2.8, "centre_eV": -2.57, "lower_mark_eV": -6.3, "upper_mark_eV": -0.5}, "Si 3p": {"electrons_per_atom": 3.2, "centre_eV": -2.58, "lower_mark_eV": -4.3, "upper_mark_eV": -1.5}, "C 2p": {"electrons_per_atom": 3.3, "centre_eV": -3.5, "lower_mark_eV": -4.9, "upper_mark_eV": -2.3}}, "states_at_the_fermi_level_per_eV_per_atom": 0.46, "mean_states_per_eV_per_atom_in_ranges_from_the_fermi_level": {"−1.5 to 0 eV": 0.31, "−0.3 to 0 eV": 0.3, "0 to 0.3 eV": 0.79, "0 to 1.5 eV": 0.75}, "shares_at_the_fermi_level_percent": {"Ti 3d": 59, "Y 4d": 27, "Si 3p": 6, "C 2p": 2, "the rest": 6}, "states_at_the_fermi_level_per_eV_per_atom_of_its_element": {"Y 4d": 0.43, "Ti 3d": 0.96, "Si 3p": 0.091, "C 2p": 0.075}}, "ground_state": {"method": "r²SCAN", "program": "our DFT code", "energy_above_hull_meV_per_atom": 5, "magnetic_order": "ferromagnetic"}, "notes_on_the_results": {"notes": ["Part of Y 4d lies far down, among the s bands, which pull its lower mark down to −7.2 eV, so that isn't given as a value.", "Within 1.5 eV of the Fermi level the density of states, per eV and atom and averaged over about 0.1 eV, is highest (0.96) at +0.25 eV. Within 1.5 eV of the Fermi level it is lowest (0.18) at −1.00 eV."]}, "run_times": {"this_property": ["Our DFT code, r²SCAN single point with density of states (7 atoms, 9×9×9 k-mesh, 17×17×17 k-mesh for the density of states, spin-polarised): 50 s on 16 vCPUs (Intel Xeon)."]}}